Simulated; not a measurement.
{"formula": "ZrCo2Cu", "space_group": "P4/mmm", "property": "Bader charges", "method": {"name": "r²SCAN, with Bader's analysis of the density", "program": "our DFT code", "known_error": "In our tests on over 100 crystals, our DFT code's and VASP's mean charges of an element differed by 0.01 e in the median, and by about 0.3 e at most, in perchlorates, where our DFT code's match a calculation with all the electrons."}, "notes": ["A Bader charge is not an oxidation state: in a salt it's usually smaller, and in an alloy it also counts how the atoms share the space.", "Our own script averages the atoms' charges, and gives any maximum of the density on a bond between two like atoms of a non-metal or metalloid to those atoms.", "Electrons between the atoms, as in an electride, count as an atom's unless the density has a maximum there.", "The remaining notes are on the crystal's structure and ground state.", "r²SCAN puts the magnetic metals Cr, Fe and Co too low in energy beside many of their compounds, so one that has been made can seem unstable, most of all where that element is among its competing phases.", "r²SCAN can give a metal moments that are too large, or that the real one lacks, and can choose the wrong order."], "structure": {"cell": {"a": 3.847, "c": 3.528}, "sites": [["Zr", "1a", 0, 0, 0], ["Co", "2e", 0, 0.5, 0.5], ["Cu", "1c", 0.5, 0.5, 0]], "relaxed_in": "r²SCAN", "starting_structure": "a calculated one from the Alexandria database"}, "values": {"mean_charges_e": {"Zr": 1.49, "Co": -0.51, "Cu": -0.47}, "mean_basin_volumes_Å3": {"Zr": 12.2, "Co": 13.4, "Cu": 13.2}}, "ground_state": {"method": "r²SCAN", "program": "our DFT code", "energy_above_hull_meV_per_atom": 194, "magnetic_order": "ferromagnetic"}, "run_times": {"this_property": ["Our DFT code, r²SCAN single point with Bader charges (4 atoms, 4,056 k-points, spin-polarised): 86 s on 4 vCPUs (AMD EPYC)."]}}